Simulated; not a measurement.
{"formula": "MnSe", "space_group": "P6_3mc", "property": "surface energy and band edges", "of": {"face": "(1 0 -1 0)", "termination": "MnSe, with MnSe at 1.18 Å beneath it as cut"}, "method": {"name": "r²SCAN on a slab, with HSE06 for the band edges that are marked so", "program": "dft", "known_error": "Magnets with a gap are untested, and on ten faces of other crystals ionisation energies were on average 0.8 eV too low in r²SCAN and 0.4 eV off in HSE06, and up to 1.7 and 1.1 too low."}, "notes": ["The slab was started in the crystal's magnetic order, and no other was tried at the face.", "The band edges are the crystal's own, and leave out the face's states in the gap.", "The moments are sizes, for each element's outermost atoms, however deep those lie. Each is within a sphere whose radius is about 0.4 of its atom's shortest bond, so a change in that bond at the face changes the value by that alone.", "The cut breaks 7.1 Mn–Se (2.53 Å) bonds per nm², for the two new faces together.", "The slab's atoms weren't shaken in DFT, so any distortion that orders the orbitals at the face may have been missed. In our tests with a U on six faces whose ions have a choice of orbitals, shaking lowered two surface energies, by 12 and 23%.", "The slab is bare and stoichiometric. A learned potential (PET-OMat) chose its cut and starting positions, from which r²SCAN relaxed it, with its middle held. A reconstruction may have been missed.", "The remaining notes are on the crystal's structure and ground state.", "r²SCAN can choose the wrong magnetic order, or give one to a crystal that really has none."], "caution": "The crystal's structure or ground state is in some doubt; see the notes after the results.", "structure": {"cell": {"a": 4.133, "c": 6.767}, "sites": [["Mn", "2b", "1/3", "2/3", 0], ["Se", "2b", "1/3", "2/3", 0.3746]], "relaxed_in": "r²SCAN", "starting_structure": "a measured one from the Crystallography Open Database", "slab": {"atoms": 24, "thickness_A": 21.4, "surface_cell": {"a": 4.15, "b": 6.77, "gamma": 90.0}}}, "values": {"surface_energy_J_per_m2": 0.45, "ionisation_energy_eV": 6.21, "electron_affinity_eV": 3.83, "ionisation_energy_hse06_eV": 6.82, "electron_affinity_hse06_eV": 3.54, "gap_at_face_eV": 1.81, "filled_surface_states_above_valence_top_eV": 0.57, "tensile_surface_stress_averaged_over_directions_N_per_m": 0.3, "outer_atoms_move_out_from_slab_middle_A": {"Mn": -0.81, "Se": 0.15}, "moment_within_spheres_of_topmost_atoms_μB": {"Mn": 4.17}, "their_moment_within_spheres_in_the_crystal_μB": {"Mn": 4.26}}, "ground_state": {"method": "r²SCAN", "program": "dft", "energy_above_hull_meV_per_atom": 0, "magnetic_order": "antiferromagnetic"}, "notes_on_the_results": {"notes": ["The remaining notes are on the crystal's structure and ground state.", "In its magnetic order, a distortion strains the crystal by up to 0.5%, which is averaged out in the structure that is given.", "Without a U, the gap in r²SCAN of a compound with moments on an open d shell can be several times too narrow."]}, "run_times": {"this_property": ["The learned potential PET-OMat, first guess at the structure, which DFT may not use (8 atoms): 9 s on 4 vCPUs (AMD EPYC).", "The learned potential PET-OMat, screening and relaxations of candidate slabs, 4 runs (at most 96 atoms): from 36 s (1 face) to 4.9 min (12 faces) on 16 vCPUs, summing to 7.2 min.", "r²SCAN relaxation in a fixed cell, 4 runs (spin-polarised, cell with vacuum): from 26 s (16 atoms, 12 k-points, 5 steps) to 57 s (40 atoms, 9 k-points, 4 steps) on 16 vCPUs (AMD EPYC), summing to 2.9 min.", "r²SCAN single point, 8 runs (spin-polarised): from 8 s (8 atoms, 54 k-points) to 96 s (24 atoms, 15 k-points, cell with vacuum) on 4 vCPUs (AMD EPYC), summing to 4.4 min.", "r²SCAN single point, 10 runs (spin-polarised): from 24 s (24 atoms, 15 k-points, cell with vacuum) to 6.8 min (48 atoms, 49 k-points, cell with vacuum) on 16 vCPUs (AMD EPYC), summing to 22 min.", "r²SCAN single point with band energies, 2 runs (spin-polarised, cell with vacuum): 85 s (24 atoms, 15 k-points, bands at 26 k-points) and 95 s (40 atoms, 9 k-points, bands at 16 k-points) on 16 vCPUs (AMD EPYC).", "r²SCAN single point with band energies (8 atoms, 45 k-points, bands at 1 k-point, spin-polarised): 10 s on 4 vCPUs (AMD EPYC).", "HSE06 single point with band energies (8 atoms, 45 k-points, bands at 4 k-points, spin-polarised): 29 s on 16 vCPUs (AMD EPYC).", "HSE06 single point, 2 runs (spin-polarised, cell with vacuum): 6.3 min (16 atoms, 6 k-points) and 21 min (24 atoms, 4 k-points) on 16 vCPUs (AMD EPYC).", "Together these used 17 vCPU-hours.", "These runs were for 5 cuts of its faces together."]}}